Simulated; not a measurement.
{"formula": "Mg2SeS", "space_group": "P3m1", "property": "point defect", "of": {"defect": "interstitial H"}, "method": {"name": "DD-RSH-CAM supercell at one k-point, with the atoms held where r²SCAN left them after a search in PBEsol, and corrected for its size", "program": "VASP 6.6.1, with our DFT code for the band gap and the permittivities, and pydefect 0.10.1 for the correction", "known_error": "Hydrogen's levels were 0.13 eV from measured ones on average in eight semiconductors, though in wide gaps it came out deep where a shallow state is also seen."}, "notes": ["Charges from +1 to −1 were calculated, in a supercell of 48 atoms whose images lie 10.6 Å apart. There, at one mean-value k-point, away from Γ, VASP relaxed eleven defect structures with PBEsol, and then, with r²SCAN, the best at each charge that the defect held. A relaxation stops, often at its first step in the second functional, once it is predicted to gain under 4 meV more in the first or 8 meV in the second, and that gain is counted. One that runs out of steps may have up to 50 meV left. The size correction (after Kumagai and Oba) uses a static permittivity of 6.4 to 7.0 by axis.", "Only its likeliest places were calculated, so a lower one may have been missed. Only the nearest neighbours are listed, so longer bonds may be left out.", "The remaining notes are on the crystal's structure and ground state.", "The gap in r²SCAN is typically 20 to 30% too narrow, by our tests."], "caution": "Some of these results are doubtful; see the notes after them.", "structure": {"cell": {"a": 4.123, "c": 6.64}, "sites": [["Mg", "1a", 0, 0, 0], ["Mg", "1b", "1/3", "2/3", 0.4769], ["Se", "1a", 0, 0, 0.6111], ["S", "1b", "1/3", "2/3", 0.1073]], "relaxed_in": "r²SCAN", "starting_structure": "a calculated one from the Open Quantum Materials Database"}, "values": {"host_band_gap_eV": 4.83, "stable_charges": [1, -1], "transition_levels": [{"charges": "+1/-1", "above_valence_band_eV": 3.06, "below_conduction_band_eV": 1.77}]}, "ground_state": {"method": "r²SCAN", "program": "our DFT code", "energy_above_hull_meV_per_atom": 21, "magnetic_order": "none"}, "notes_on_the_results": {"notes": ["VASP then ran DD-RSH-CAM on three of the defect's structures and on the perfect cell, with the atoms held. Those are the states that were stable in r²SCAN or might become so, and the hybrid hasn't tested any other charge. The valence-band top is the perfect cell's highest level, moved by r²SCAN's step from its k-point to the true top, and the gap of 4.8 eV is DD-RSH-CAM's by our DFT code. DD-RSH-CAM's share of exact exchange falls from 100% at short range to 25% at long range, which is the inverse of the crystal's electronic permittivity, and is half way between at 0.4 Å.", "As the Fermi level rises through the gap, the defect's charge goes from +1 to −1. (+1/−1) lies 3.06 eV above the valence-band top and 1.77 eV below the conduction-band bottom. It takes more than one electron at once (negative U), and there the charge 0 lies 0.88 eV higher.", "Counting from the valence-band top, the study from r²SCAN's energies, in HSE06's gap of 3.9 eV, has (+1/−1) at 2.29 eV. That puts (+1/−1) 1.56 eV below HSE06's conduction-band bottom.", "At a charge of +1, it has 1 S at 1.35 Å, and one Mg atom has moved 1.4 Å away from it. At a charge of −1, it has 3 Mg at 2.00 to 2.03 Å.", "At a charge of +1 at least one starting structure didn't settle, or rearranged the whole cell, and is left out."]}, "run_times": {"this_property": ["Our DFT code, r²SCAN DFPT permittivity and Born charges with their ground state (4 atoms, 144 k-points, further k-points of its own for the field's response): 18 s on 4 vCPUs (AMD EPYC).", "Our DFT code, RPA@r²SCAN dielectric matrix at one q-point with its ground state (4 atoms, 9 k-points, 877 empty bands, 150 eV screening cutoff): 21 s on 4 vCPUs (Intel Xeon).", "Our DFT code, DD-RSH-CAM single point (4 atoms, 75 k-points): 10 s on 16 vCPUs (AMD EPYC).", "Our DFT code, DD-RSH-CAM's screened stand-in single point with band energies (4 atoms, 75 k-points, bands at 1 k-point): 17 s on 16 vCPUs (AMD EPYC).", "Our DFT code, r²SCAN single point (4 atoms, 144 k-points): 3 s on 4 vCPUs (AMD EPYC).", "Our DFT code, HSE06 single point with band energies (4 atoms, 75 k-points, bands at 1 k-point): 10 s on 16 vCPUs (AMD EPYC).", "Our DFT code, r²SCAN single point with band energies (4 atoms, 240 k-points, bands at 4 k-points): 6 s on 4 vCPUs (AMD EPYC).", "Our DFT code, r²SCAN DFPT Γ-point phonons, permittivity and Born charges with their ground state (4 atoms, 144 k-points, further k-points of its own for the field's response): 18 s on 4 vCPUs (AMD EPYC).", "pydefect, finite-size charge corrections, 13 runs: 2 to 3 s each on 4 vCPUs (AMD EPYC), summing to 31 s.", "Its runs, timed or not, include those on the perfect crystal, and the semilocal search for the defect's structures."]}}